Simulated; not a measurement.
{"reaction": "In(NEtMe) → InH + MeN=CHMe", "what": "β-Hydride elimination from NEtMe in (ethylmethylamido)indium, in the gas", "ligands": {"NEtMe": "ethylmethylamido"}, "about": "Each species is calculated as one uncharged molecule in vacuum, in its lowest form found, whatever its form in a real solid, liquid or vapour. Molecules are chosen to fill series, and some have never been made.", "series": ["β-Hydride elimination from NEtMe in M(NEtMe), in the gas", "β-Hydride elimination from X in InX, in the gas"], "method": {"program": "The DFT code, in Gaussian basis sets, with all electrons and scalar relativity (X2C).", "structures": "Shapes, conformers and spins were searched with the learned potential OrbMol-v2. The lowest few of each spin were then relaxed in PBE0-D3(BJ), which also gave the harmonic vibrations. That used x2c-TZVPPall on C and H, and the energies' basis on other atoms.", "energies": "Single points on those structures, each with a search for lower electronic states, in x2c-TZVPPall (quadruple zeta from K on) with added diffuse functions, and with no counterpoise correction. Open shells are unrestricted, and so is a singlet where that lowers it. Each species has the spin that is lowest in ωB97M-V, which is the main method. ωB97M(2) is a double hybrid.", "CCSD(T)": "On restricted Hartree–Fock orbitals, in x2c-TZVPPall, plus MP2's change on going to x2c-QZVPPall with added diffuse functions. Hf to Hg instead have cc-pwCVTZ-PP and cc-pwCVQZ-PP, with core potentials. The valence is correlated, with any shells just under it, and the rest is frozen. It isn't extrapolated to a complete basis.", "thermal_terms": "An ideal gas at 1 bar, of rigid rotors with PBE0-D3(BJ)'s unscaled harmonic vibrations. The entropy of modes under about 100 cm⁻¹ is damped by Grimme's formula. Only one conformer counts, so entropies and free energies of floppy molecules are rough. All the methods share these terms, and the spin–orbit shift.", "charges_and_bond_orders": "Intrinsic charges and spin populations come from the DFT code's own form of intrinsic atomic orbitals, and bond orders are Wiberg–Mayer indices in similar orbitals.", "spin_orbit_coupling": "Its shift is that of self-consistent two-component PBE0, in a triple-zeta basis with spin–orbit core potentials on heavy atoms. A light degenerate radical has its first-order lowering instead, and a free F, Cl or Br atom has its hydride's shift plus that lowering (an atom's from the DFT code's built-in PBE atom)."}, "check_against_measurements": "This kind of step is unchecked, as the check had no such case. On 16 measured enthalpies of reductive elimination (of H2, CH4, SiH4 or a halogen, mostly from groups 13 and 14), ωB97M-V is off by a mean of 11 kJ/mol (3.7%), and passes the marks that were set beforehand.", "check_of_the_search": "Of 139 random reactions that were searched again, with 2.5 times the effort and other random starts, 0 of 263 species and 2 of 32 saddles came out over 4 kJ/mol lower. The largest fall in a barrier was 41 kJ/mol (13%). The reaction enthalpies moved by a mean of 0.1 kJ/mol (0.04%). That leaves out 1 whose repeat hadn't ended.", "products_less_reactants": {"enthalpy_at_298_K_kJ_per_mol": {"ωB97M-V": 123.1, "PBE0-D3(BJ)": 135.9, "r²SCAN-D4": 135.7, "ωB97M(2)": 132.2, "CCSD(T)": 129.5}, "agreement": "The 5 values agree on its sign. They span 13 kJ/mol, or 10% of ωB97M-V's.", "its_parts_kJ_per_mol": {"ωB97M-V electronic energy": 143.2, "spin–orbit shift": -0.4, "PBE0-D3(BJ) zero-point energy": -23.4, "heating to 298 K": 3.8}, "PBE0-D3(BJ)_entropy_at_298_K_J_per_mol_K": 145, "ωB97M-V_Gibbs_energy_at_1_bar_kJ_per_mol": {"298 K": 80, "500 K": 50, "700 K": 19}, "D3(BJ)_dispersion's_part_of_PBE0's_value_kJ_per_mol": 12.2}, "barrier": {"path": "One step, in the reactant's spin, in which a hydrogen moves from the ligand's β carbon to the centre, through a four-membered ring. No other mechanism was searched, and one may be faster.", "search": "It's the lowest found in 16 tries with the learned potential OrbMol-v2, refined in PBE0-D3(BJ). Only the potential's own saddle, which lies close by, was followed downhill to both sides.", "check_against_measurements": "This reaction counts as unchecked, as the check had too few cases like it. A check on 9 measured activation energies (of β-hydride elimination from alkyls of B, Al and Ga, and of the decay of SiH4, Si2H6 and GeH4) missed its marks, as only 5 gave a saddle in PBE0. With ωB97M-V added for such saddles, 9 of the same cases give one, and ωB97M-V is off by a mean of 10 kJ/mol (6.3%), and most on Si2H6, whose saddle lies under its products. Its changes between like molecules are 83% off, and too few are clear for a verdict.", "notes": ["In enthalpy the saddle lies below the separate products, so parting those takes more than this barrier."], "from_the_separate_reactants_to_the_saddle_without_tunnelling": {"enthalpy_at_298_K_kJ_per_mol": {"ωB97M-V": 119.2, "PBE0-D3(BJ)": 118.4, "r²SCAN-D4": 107.2, "ωB97M(2)": 122.9, "CCSD(T)": 120.4}, "agreement": "The 5 values agree on its sign. They span 16 kJ/mol, or 13% of ωB97M-V's.", "its_parts_kJ_per_mol": {"ωB97M-V electronic energy": 137.4, "spin–orbit shift": 0.1, "PBE0-D3(BJ) zero-point energy": -18.4, "heating to 298 K": 0.1}, "PBE0-D3(BJ)_entropy_at_298_K_J_per_mol_K": 6, "ωB97M-V_Gibbs_energy_at_1_bar_kJ_per_mol": {"298 K": 117, "500 K": 116, "700 K": 115}, "D3(BJ)_dispersion's_part_of_PBE0's_value_kJ_per_mol": 1.4}, "saddle_in_PBE0-D3(BJ)": {"imaginary_wavenumber_cm⁻¹": 533, "breaking": [{"bond": "C–H", "length_Å": 1.852, "order": 0.21}, {"bond": "In–N", "length_Å": 2.438, "order": 0.4}], "forming": [{"bond": "In–H", "length_Å": 1.95, "order": 0.62}], "moving_hydrogen's_intrinsic_charge_e": -0.2, "centre's_intrinsic_charge_e": 0.3, "atoms_Å": "In 0.000 0.000 0.000; C 3.135 -0.750 -0.745; C 1.948 -1.636 -0.934; N 1.294 -2.063 0.118; C 0.332 -3.113 -0.161; H 3.996 -1.364 -0.463; H 2.974 -0.044 0.075; H 3.375 -0.200 -1.654; H 1.887 -2.173 -1.885; H 0.874 -0.342 -1.709; H -0.407 -2.822 -0.928; H 0.829 -4.015 -0.534; H -0.208 -3.375 0.749"}}, "rates": {"method": "Transition-state theory for this one path, with no tunnelling or recrossing. It's capped where the step or its reverse would outrun the collisions of hard spheres 5 Å across. It's the forward rate alone, in the high-pressure limit, so a small molecule at a reactor's pressure can be far slower, and a surface far faster. The rates aren't checked against measurements, and an error of 10 kJ/mol changes one 8-fold at 300 °C. The methods share their entropies, whose error can be tenfold too, and isn't in the spread.", "200 °C": {"log10_of_the_rate_per_s": {"ωB97M-V": 0.2, "PBE0-D3(BJ)": 0.2, "r²SCAN-D4": 1.5, "ωB97M(2)": -0.3, "CCSD(T)": 0.0}, "spread_across_methods_in_powers_of_ten": 1.7, "in_ωB97M-V": {"set_by": "the saddle", "ΔH_kJ_per_mol": 120, "log10_of_the_prefactor_of_exp(−ΔH/RT)_per_s": 13.4}}, "300 °C": {"log10_of_the_rate_per_s": {"ωB97M-V": 2.5, "PBE0-D3(BJ)": 2.6, "r²SCAN-D4": 3.6, "ωB97M(2)": 2.2, "CCSD(T)": 2.4}, "spread_across_methods_in_powers_of_ten": 1.4, "in_ωB97M-V": {"set_by": "the saddle", "ΔH_kJ_per_mol": 120, "log10_of_the_prefactor_of_exp(−ΔH/RT)_per_s": 13.5}}, "400 °C": {"log10_of_the_rate_per_s": {"ωB97M-V": 4.2, "PBE0-D3(BJ)": 4.3, "r²SCAN-D4": 5.2, "ωB97M(2)": 4.0, "CCSD(T)": 4.1}, "spread_across_methods_in_powers_of_ten": 1.2, "in_ωB97M-V": {"set_by": "the saddle", "ΔH_kJ_per_mol": 120, "log10_of_the_prefactor_of_exp(−ΔH/RT)_per_s": 13.6}}}, "species": [{"species": "In(NEtMe)", "name": "(ethylmethylamido)indium", "formula": "C3H8InN", "spin": "singlet", "spins_tried": ["singlet", "triplet"], "starts_relaxed": {"by the learned potential": 30, "by DFT, until clearly higher": 4}, "in_PBE0-D3(BJ)": {"bonds_to_the_centre": [{"ligand": "NEtMe", "count": 1, "distances_Å": {"In–N": 2.1}, "bond_order": 0.95, "relaxed_force_constant_N_per_m": 213, "ligand's_intrinsic_charge_e": -0.37}], "centre's_charge_e": {"intrinsic": 0.37, "Bader": 0.59}, "dipole_moment_D": 0.3, "highest_filled_level_eV": -5.54, "orbital_gap_eV": 4.19, "zero_point_energy_kJ_per_mol": 285.0, "entropy_at_298_K_J_per_mol_K": 357, "strongest_harmonic_infrared_bands_[cm⁻¹,km/mol]": [[1061, 64], [1259, 59], [2928, 108], [2936, 65], [2946, 202]], "atoms_Å": "In 0.000 0.000 0.000; C 0.913 1.591 2.727; C 2.105 1.565 1.793; N 1.818 0.887 0.562; C 2.948 0.858 -0.325; H 0.065 2.110 2.269; H 0.596 0.576 2.990; H 1.149 2.110 3.657; H 2.430 2.602 1.599; H 2.954 1.087 2.311; H 3.815 0.341 0.116; H 3.289 1.867 -0.605; H 2.704 0.334 -1.256"}}, {"species": "InH", "name": "indium monohydride", "formula": "HIn", "spin": "singlet", "spins_tried": ["singlet", "triplet"], "starts_relaxed": {"by the learned potential": 14, "by DFT, until clearly higher": 2}, "in_PBE0-D3(BJ)": {"bonds_to_the_centre": [{"ligand": "H", "count": 1, "distances_Å": {"In–H": 1.851}, "bond_order": 0.94, "relaxed_force_constant_N_per_m": 124, "ligand's_intrinsic_charge_e": -0.24}], "centre's_charge_e": {"intrinsic": 0.24, "Bader": 0.5}, "dipole_moment_D": 0.8, "highest_filled_level_eV": -5.7, "orbital_gap_eV": 3.95, "zero_point_energy_kJ_per_mol": 8.7, "entropy_at_298_K_J_per_mol_K": 208, "strongest_harmonic_infrared_bands_[cm⁻¹,km/mol]": [[1454, 933]], "atoms_Å": "In 0.000 0.000 0.000; H -0.971 0.899 1.295"}}, {"species": "MeN=CHMe", "name": "N-methylethanimine", "formula": "C3H7N", "smiles": "CC=NC", "spin": "singlet"}], "run_times": ["search over shapes, conformers and spins, with the learned potential OrbMol-v2, 3 runs (2 to 13 atoms): 8 to 39 s each on 4 vCPUs (AMD EPYC).", "PBE0-D3(BJ) relaxations and vibrations, in the DFT code, 3 runs (2 to 13 atoms): 15 to 410 s each on 4 vCPUs (AMD EPYC).", "single points in four functionals, with PBE0's charges and bond orders, in the DFT code, 4 runs (2 to 13 atoms): 29 to 145 s each on 4 vCPUs (AMD EPYC).", "PBE0 single points without and with spin–orbit coupling, in the DFT code, 4 runs (2 to 13 atoms): 4 to 14 s each on 4 vCPUs (AMD EPYC).", "CCSD(T) in a triple-zeta basis, and MP2 in a quadruple-zeta one, in the DFT code, 2 runs (13 atoms): 50 to 55 s each on 16 vCPUs (AMD EPYC).", "CCSD(T) in a triple-zeta basis, and MP2 in a quadruple-zeta one, in the DFT code (2 atoms): 6 s on 4 vCPUs (AMD EPYC).", "CCSD(T) in a triple-zeta basis, and MP2 in a quadruple-zeta one, in the DFT code (11 atoms): 12 s on 8 vCPUs (AMD EPYC).", "search for the saddle point, with the learned potential OrbMol-v2 (13 atoms): 168 s on 4 vCPUs (AMD EPYC).", "PBE0-D3(BJ) saddle search and vibrations, in the DFT code (13 atoms): 142 s on 4 vCPUs (AMD EPYC)."]}